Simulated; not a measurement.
{"material": "amorphous Ta₀.₈Zr₀.₂O₂.₄ on 4H-SiC", "family": "amorphous insulators on GaN and silicon carbide", "design": {"channel": "4H-SiC", "host": "Ta", "guest": "Zr", "share": 0.2, "nitrogen": 0}, "what": "one cell of amorphous Ta₀.₈Zr₀.₂O₂.₄", "formula": "Ta24Zr6O72", "method": "Quenched from the melt with the learned potential PET-MAD, which also gave the vibrations, and relaxed with its cell in r²SCAN (our DFT code). The gap with vibrations is from one snapshot, so its difference from the gap at rest is noisy. A gap is at Γ. It passes over one filled level for every 20 anions, and up to as many empty ones that are spread over fewer than ten atoms. The optical permittivity is from r²SCAN in VASP.", "check_against_measurements": {"summary": "Barriers for holes were compared with 18 photoemission values from three groups, mostly of simple oxides on GaN. A change of insulator within one group's values was 0.63 eV off, against 1.03 eV for predicting no change, but among the metal oxides alone it was hardly better than predicting no change. Barriers for electrons failed the same check (1.6 eV off, no better than no change), and oxynitrides, the interface's own dipole and the other properties are unchecked.", "properties": {"barrier for holes": {"bar": "missed, with an error in a change of 0.63 eV, where 0.5 was allowed and predicting no change gives 1.03", "least_change_taken_as_resolved": "0.65 eV"}}, "failed": {"barrier for electrons": "an error in a change of 1.63 eV, against a bar of 0.50 and 1.60 for predicting no change"}}, "known_limit": "Against 12 measured cases on GaN and SiC, ten of this method's conduction edges were within about 0.8 eV, as often high as low. MgO's was about 3 eV too low, and that of an oxide of Al and Ti 1.5 eV too high. So a change in the barrier for electrons between insulators was no better than predicting none.", "caveats": ["By our own rule, a cell is partly crystallised if its cations' strongest Bragg peak is over half a perfect crystal's. Glassy ones have 0.15 to 0.4 of it, and some lie between.", "The hybrid's gaps of these glasses can miss those of real films by about 2 eV either way. Silica's is 9.9 eV against a measured 8.9 (Afanas'ev and Stesmans, 2000), and MgO's barriers on GaN are 2.3 eV for holes and 0.1 for electrons, against a measured 1.2 and 2.8 (Supardan and colleagues, 2019)."], "quench_ps": 13.8, "partly_crystallised": false, "density_g_cm3": 6.922, "optical_permittivity_zz": 4.192, "gap_ev": {"r2scan": 3.984, "hse06": 5.076, "dielectric_dependent_pbe0": 5.737, "dielectric_dependent_pbe0_with_vibrations": 5.614}, "cations": {"Ta": {"anions_around": 5.875, "median_bond_angstrom": 1.981}, "Zr": {"anions_around": 6.0, "median_bond_angstrom": 2.11}}, "largest_force_left_ev_angstrom": 0.035, "structure_from_learned_potential": {"lattice_angstrom": [[11.316, 0.0, 0.0], [0.0, 11.316, 0.0], [0.0, 0.0, 11.316]], "sites_fractional": [["O", 0.2914, 0.726, 0.7104], ["Ta", 0.0612, 0.7556, 0.4147], ["Ta", 0.2807, 0.3279, 0.8371], ["O", 0.4528, 0.1242, 0.0271], ["Ta", 0.8881, 0.9797, 0.4039], ["O", 0.9776, 0.4211, 0.5809], ["O", 0.3325, 0.1647, 0.8427], ["Ta", 0.9099, 0.2511, 0.5037], ["O", 0.7997, 0.9633, 0.2368], ["O", 0.985, 0.8698, 0.2943], ["Ta", 0.233, 0.5324, 0.267], ["O", 0.142, 0.4769, 0.3857], ["O", 0.9421, 0.3547, 0.3715], ["O", 0.5103, 0.2359, 0.5486], ["O", 0.3587, 0.5727, 0.3706], ["Ta", 0.4623, 0.7047, 0.2886], ["O", 0.3064, 0.2988, 0.4608], ["O", 0.6133, 0.555, 0.8428], ["Ta", 0.767, 0.8095, 0.8373], ["O", 0.3085, 0.0627, 0.5539], ["O", 0.7481, 0.3838, 0.2579], ["Ta", 0.3671, 0.2442, 0.1423], ["O", 0.508, 0.5247, 0.5588], ["O", 0.3622, 0.1584, 0.2842], ["O", 0.2133, 0.2701, 0.6912], ["O", 0.6189, 0.0672, 0.1665], ["O", 0.9986, 0.8913, 0.5007], ["O", 0.1627, 0.0336, 0.9016], ["O", 0.5091, 0.7058, 0.6747], ["O", 0.0225, 0.769, 0.0707], ["Ta", 0.8506, 0.5894, 0.0647], ["O", 0.3633, 0.352, 0.9909], ["Zr", 0.6401, 0.1805, 0.0235], ["O", 0.7596, 0.7012, 0.6956], ["O", 0.1681, 0.5435, 0.0939], ["O", 0.5453, 0.8416, 0.2348], ["O", 0.2419, 0.1389, 0.0798], ["Zr", 0.1662, 0.3705, 0.534], ["O", 0.0328, 0.2698, 0.1198], ["Ta", 0.8968, 0.8756, 0.1285], ["O", 0.8329, 0.9382, 0.7513], ["O", 0.622, 0.3897, 0.6871], ["O", 0.7133, 0.5124, 0.0816], ["O", 0.5269, 0.0511, 0.3994], ["O", 0.4446, 0.766, 0.4388], ["Zr", 0.3636, 0.6515, 0.5548], ["Ta", 0.902, 0.0894, 0.739], ["O", 0.811, 0.8954, 0.9876], ["O", 0.5345, 0.2923, 0.1537], ["Ta", 0.3335, 0.0132, 0.9672], ["Ta", 0.8928, 0.5569, 0.6186], ["O", 0.7358, 0.9278, 0.4335], ["Ta", 0.0733, 0.1256, 0.0102], ["O", 0.9464, 0.4622, 0.1545], ["O", 0.2385, 0.8957, 0.0748], ["Ta", 0.1855, 0.7429, 0.0821], ["O", 0.7362, 0.5335, 0.5445], ["O", 0.204, 0.7349, 0.4893], ["Zr", 0.2295, 0.0789, 0.7143], ["O", 0.5904, 0.6027, 0.2864], ["O", 0.0726, 0.2212, 0.5155], ["O", 0.1298, 0.6852, 0.2632], ["O", 0.0193, 0.6404, 0.7156], ["O", 0.3331, 0.687, 0.1775], ["Zr", 0.4314, 0.7897, 0.8291], ["Ta", 0.627, 0.9723, 0.2948], ["O", 0.7222, 0.162, 0.8613], ["O", 0.9561, 0.4942, 0.9432], ["Ta", 0.6008, 0.4458, 0.2128], ["O", 0.6098, 0.8311, 0.8415], ["Ta", 0.598, 0.3718, 0.5129], ["Ta", 0.6291, 0.5841, 0.6788], ["O", 0.8236, 0.6772, 0.9251], ["Ta", 0.073, 0.4224, 0.0257], ["Ta", 0.1719, 0.6187, 0.7699], ["Ta", 0.4843, 0.4854, 0.9347], ["O", 0.8242, 0.4841, 0.7533], ["O", 0.8753, 0.083, 0.551], ["O", 0.9526, 0.136, 0.8937], ["O", 0.9552, 0.6493, 0.4794], ["Ta", 0.8891, 0.299, 0.2238], ["O", 0.8284, 0.7176, 0.1675], ["O", 0.4104, 0.6339, 0.913], ["Zr", 0.7348, 0.3363, 0.8052], ["O", 0.2845, 0.3787, 0.2083], ["O", 0.4034, 0.4275, 0.7884], ["O", 0.177, 0.4772, 0.8631], ["O", 0.8623, 0.2493, 0.6884], ["Ta", 0.3963, 0.157, 0.452], ["O", 0.535, 0.3917, 0.36], ["O", 0.4376, 0.8868, 0.9816], ["O", 0.2299, 0.5244, 0.63], ["O", 0.7406, 0.2978, 0.4868], ["O", 0.0558, 0.0538, 0.6988], ["O", 0.3367, 0.9486, 0.7967], ["O", 0.8965, 0.1475, 0.3421], ["O", 0.0011, 0.0135, 0.1044], ["O", 0.6091, 0.3463, 0.9391], ["O", 0.1875, 0.7097, 0.9167], ["O", 0.7922, 0.223, 0.105], ["O", 0.1333, 0.286, 0.9336], ["O", 0.4882, 0.5121, 0.0996]]}, "structure_after_r2scan": {"lattice_angstrom": [[11.465, -0.0, 0.118], [-0.0, 11.115, 0.03], [0.118, 0.03, 11.376]], "sites_fractional": [["O", 0.2933, 0.7273, 0.7108], ["Ta", 0.0619, 0.7548, 0.4164], ["Ta", 0.2841, 0.3308, 0.8362], ["O", 0.4504, 0.123, 0.0288], ["Ta", 0.8879, 0.9788, 0.3994], ["O", 0.9743, 0.4213, 0.5803], ["O", 0.3365, 0.1653, 0.843], ["Ta", 0.911, 0.2555, 0.5017], ["O", 0.7997, 0.9694, 0.2339], ["O", 0.9743, 0.8613, 0.2933], ["Ta", 0.2325, 0.5326, 0.2695], ["O", 0.1407, 0.4774, 0.3894], ["O", 0.9396, 0.3591, 0.3683], ["O", 0.5102, 0.2368, 0.5545], ["O", 0.3577, 0.5694, 0.3696], ["Ta", 0.4593, 0.7018, 0.2849], ["O", 0.3082, 0.3014, 0.4644], ["O", 0.6057, 0.5658, 0.8395], ["Ta", 0.7642, 0.8112, 0.8403], ["O", 0.3165, 0.0613, 0.553], ["O", 0.746, 0.3834, 0.2635], ["Ta", 0.3634, 0.2407, 0.1424], ["O", 0.5104, 0.5276, 0.5553], ["O", 0.3641, 0.1566, 0.2857], ["O", 0.2141, 0.2688, 0.6944], ["O", 0.6158, 0.0655, 0.1678], ["O", 0.0067, 0.898, 0.4934], ["O", 0.1663, 0.033, 0.8984], ["O", 0.5088, 0.7135, 0.6684], ["O", 0.0184, 0.7621, 0.0734], ["Ta", 0.8484, 0.5891, 0.0644], ["O", 0.3617, 0.3558, 0.9916], ["Zr", 0.6383, 0.1819, 0.0269], ["O", 0.7607, 0.7012, 0.6978], ["O", 0.1686, 0.5421, 0.0962], ["O", 0.5491, 0.8381, 0.2354], ["O", 0.239, 0.1392, 0.08], ["Zr", 0.1671, 0.3712, 0.537], ["O", 0.0272, 0.2681, 0.1149], ["Ta", 0.8949, 0.8753, 0.1272], ["O", 0.8421, 0.933, 0.7498], ["O", 0.6224, 0.394, 0.6873], ["O", 0.7154, 0.5051, 0.0835], ["O", 0.533, 0.0544, 0.4], ["O", 0.4381, 0.7688, 0.4329], ["Zr", 0.3639, 0.6549, 0.5535], ["Ta", 0.9163, 0.0815, 0.7283], ["O", 0.8112, 0.896, 0.9873], ["O", 0.5299, 0.2941, 0.1522], ["Ta", 0.3328, 0.013, 0.9676], ["Ta", 0.8913, 0.5593, 0.6263], ["O", 0.7383, 0.9241, 0.432], ["Ta", 0.0717, 0.1254, 0.0031], ["O", 0.9445, 0.463, 0.1532], ["O", 0.2335, 0.8971, 0.0751], ["Ta", 0.1816, 0.7413, 0.0824], ["O", 0.7399, 0.5354, 0.5495], ["O", 0.2023, 0.7319, 0.4902], ["Zr", 0.2379, 0.0769, 0.7142], ["O", 0.587, 0.5985, 0.2911], ["O", 0.0715, 0.223, 0.5143], ["O", 0.1296, 0.6863, 0.264], ["O", 0.0193, 0.6423, 0.7179], ["O", 0.3297, 0.6881, 0.1776], ["Zr", 0.4343, 0.7887, 0.8292], ["Ta", 0.6297, 0.9699, 0.2956], ["O", 0.7153, 0.1586, 0.8685], ["O", 0.9623, 0.504, 0.9439], ["Ta", 0.6007, 0.4431, 0.214], ["O", 0.6094, 0.8371, 0.8414], ["Ta", 0.5994, 0.3724, 0.5141], ["Ta", 0.6261, 0.5894, 0.6768], ["O", 0.8137, 0.6744, 0.9252], ["Ta", 0.0728, 0.4246, 0.0252], ["Ta", 0.1706, 0.6228, 0.7696], ["Ta", 0.4832, 0.4859, 0.9374], ["O", 0.8274, 0.4774, 0.76], ["O", 0.8808, 0.0808, 0.5487], ["O", 0.9567, 0.1312, 0.8861], ["O", 0.9549, 0.6516, 0.4853], ["Ta", 0.8857, 0.2995, 0.223], ["O", 0.8183, 0.7186, 0.1646], ["O", 0.4027, 0.6334, 0.9153], ["Zr", 0.7327, 0.3289, 0.8008], ["O", 0.283, 0.3774, 0.2098], ["O", 0.407, 0.4282, 0.7874], ["O", 0.1804, 0.4802, 0.8641], ["O", 0.8643, 0.2432, 0.6893], ["Ta", 0.4017, 0.1604, 0.452], ["O", 0.5366, 0.3804, 0.3619], ["O", 0.4335, 0.8835, 0.9829], ["O", 0.2295, 0.5246, 0.6316], ["O", 0.7424, 0.297, 0.4924], ["O", 0.0684, 0.0439, 0.6922], ["O", 0.343, 0.9478, 0.7977], ["O", 0.8968, 0.149, 0.3405], ["O", 0.0024, 0.011, 0.101], ["O", 0.608, 0.3512, 0.9357], ["O", 0.1823, 0.7126, 0.917], ["O", 0.7888, 0.2259, 0.1058], ["O", 0.1344, 0.2869, 0.9333], ["O", 0.4935, 0.5187, 0.1005]]}, "run_times": ["r²SCAN and HSE06 on the channel's crystal in our DFT code (8 atoms): 8 s on 16 vCPUs (Intel Xeon).", "melt, quench and vibrations of the glass with PET-MAD, 6 runs (102 atoms): 1,715 to 2,335 s each on 4 vCPUs (AMD EPYC).", "r²SCAN relaxation of the glass in our DFT code, 6 runs (102 atoms): 155 to 706 s each on 16 vCPUs (AMD EPYC, Intel Xeon).", "levels of the glass in our DFT code, once with HSE06 and twice with dielectric-dependent PBE0, 6 runs (102 atoms): 249 to 494 s each on 16 vCPUs (AMD EPYC, Intel Xeon).", "melt and quench of the insulator on the channel with PET-MAD, 10 runs (265 atoms): 671 to 2,036 s each on 16 vCPUs (AMD EPYC, Intel Xeon).", "r²SCAN relaxation of the stack in our DFT code, 10 runs (361 atoms): 168 to 348 s each on 16 vCPUs (AMD EPYC, Intel Xeon)."]}